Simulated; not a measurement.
{"formula": "AgIn5Se8", "space_group": "C2", "property": "refractive index and optical absorption", "method": {"name": "r²SCAN+rVV10 by independent particles, moved to HSE06's gap, without excitons, local fields, phonons or spin–orbit coupling", "program": "dft", "known_error": "In our tests on 54 crystals with direct gaps over 1.2 eV, it missed the refractive index measured below the gap by 3% on average, while Abbe numbers were about a quarter too high, and absorption near the edge was often only half the measured."}, "notes": ["The onsets share the error of HSE06's gap. In our tests on 80 compounds of Cu or Ag, HSE06 missed the measured gap by 0.35 eV on average, and was usually too narrow.", "The remaining notes are on the crystal's structure and ground state.", "r²SCAN+rVV10 puts Cu's and Ag's filled d levels too high, so such a compound's gap is typically 0.6 to 1.1 eV too narrow, and can close."], "caution": "Some of these results are doubtful; see the notes after them.", "structure": {"cell": {"a": 8.262, "b": 11.597, "c": 8.277, "beta": 90.41}, "sites": [["Ag", "2a", 0, 0, 0], ["In", "2a", 0, 0.4817, 0], ["In", "2b", 0, 0.0072, 0.5], ["In", "2b", 0, 0.4913, 0.5], ["In", "4c", 0.2372, 0.2434, 0.2421], ["Se", "4c", 0.0151, 0.6276, 0.2482], ["Se", "4c", 0.0326, 0.1357, 0.7487], ["Se", "4c", 0.2439, 0.8601, 0.4807], ["Se", "4c", 0.246, 0.8565, 0.0235]], "relaxed_in": "r²SCAN+rVV10", "starting_structure": "a calculated one from the Materials Project"}, "values": {"refractive_index_at_long_wavelengths": 2.68, "electronic_permittivity": 7.19, "refractive_index_at_589_nm": 2.92, "refractive_index_at_589_nm_by_polarisation": {"at 17° from c": 2.91, "at 17° from a": 2.92, "along b": 2.94}, "birefringence_at_long_wavelengths": 0.036, "birefringence_at_589_nm": 0.028, "abbe_number": null, "onset_of_direct_absorption_at_1_per_μm_eV": 1.24, "onset_above_band_gap_eV": 0.17, "onset_of_direct_absorption_at_10_per_μm_eV": 2.6, "direct_absorption_at_589_nm_per_μm": 2.9, "efficiency_of_an_ideal_solar_cell_0.5_μm_thick_by_direct_absorption_percent": 26.9}, "ground_state": {"method": "r²SCAN+rVV10", "program": "dft", "energy_above_hull_meV_per_atom": 1, "magnetic_order": "none"}, "notes_on_the_results": {"notes": ["Every transition is moved up by 0.50 eV, which makes the least direct gap 1.07 eV, as in HSE06. That is also its band gap.", "The transition across r²SCAN+rVV10's least direct gap, at Γ, is weak: its Kane energy 2|p|²/m is 0.92 eV, as a mean over polarisations. The first transition at that point whose mean Kane energy is 1 eV or more lies 0.14 eV higher.", "Some polarisation reaches 1 per μm at 1.10 eV, and at 1.36 eV all of them do, a spread of 0.26 eV. The first polarisation lies at 41° from c and the last along b, 90° apart.", "Up to 8 eV, the mean ε₂, smoothed by 0.1 eV, has a peak of 9.5 at 6.1 eV.", "Light of 589 nm lies above the direct gap, so the index there is the real part of a complex one, which we haven't tested and which can change fast with the wavelength. The mean index rises by 0.3094 from 656 to 486 nm, for an Abbe number of 6.2, which doesn't count, since the crystal absorbs at or near those wavelengths.", "Sunlight (AM1.5G) offers 45.0 mA/cm² above the band gap of 1.07 eV, of which a film 500 nm thick on a mirror, with no reflection at its front, absorbs 37.9. With only the radiative loss of a perfect absorber with that gap, a film's efficiency would be 26.9%."]}, "run_times": {"this_property": ["HSE06 single point with band energies (14 atoms, 45 k-points, bands at 5 k-points): 47 s on 32 vCPUs (AMD EPYC).", "HSE06 single point (14 atoms, 45 k-points): 37 s on 32 vCPUs (AMD EPYC).", "r²SCAN+rVV10 single point with independent-particle optics (14 atoms, 100 k-points, 177 bands, k·p interpolation between the k-points): 61 s on 16 vCPUs (AMD EPYC).", "r²SCAN+rVV10 single point with independent-particle optics (14 atoms, 100 k-points, 1 k-point for the optics, 22 empty bands): 54 s on 16 vCPUs (AMD EPYC).", "Together these used 75 vCPU-minutes."]}}